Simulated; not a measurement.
{"what": "Modifying a surface, as before an etch: added HCl, on bare GaN(10-10)", "coverage": "2 HCl molecules in the cell, which is 2.0 per nm², or 1/3 for each (1×1) cell of the unreconstructed face", "series": "The coverage changes, through 1, 2, 3, 4, 6 and 9 in the cell.", "method": "Plane-wave PAW DFT in our DFT code, with a smooth cutoff centred on 570 eV, a Γ-centred 2×2 mesh, a dipole correction, and Gaussian smearing of 0.02 eV, extrapolated to zero. Slabs and gases were relaxed in r²SCAN+rVV10. RPBE, rev-vdW-DF2 and HSE06 are single points on the r²SCAN+rVV10 structures and lattice, and of those only rev-vdW-DF2 has dispersion. The cell keeps the untreated lattice, so a modified layer can be strained. Energies have no zero-point, thermal or spin–orbit terms, and none is a barrier. Each slab's energy had a search for lower electronic states, spin-polarised ones included (a lighter one in HSE06). Each gas is the lowest of a few shapes, in each functional's own lowest spin, which needn't be the measured ground state.", "starting_surface": "Ga₄₈N₄₈, over 98.6 Å². The slab was cut from the bulk crystal, with 4 bilayers and a bare, relaxed back. The lowest 2 are held.", "search": "Basin hopping with short anneals, on the learned potentials PET-MAD-XS and PET-MAD-S (1.6), which have no spin, tried 6,511 structures, with the added atoms on the surface, in its bonds and beneath it. The lowest structures on like materials and with other added elements were also tried here, first on a learned potential. The surface's own atoms could move, but none was added or lost. A structure didn't count if a molecule had come off (but for a hydride that hydrogen bonds hold), if two like added atoms had bonded, if one lay among the held atoms, or if it stood over 6 Å above the starting top. DFT calculated 13 of them and relaxed 3, with PET-MAD-S choosing the optimiser's steps. The lowest in this cell needn't be the real surface's form, nor one that it can reach.", "known_errors": "This surface's values haven't been checked against measurements. On elemental metals, r²SCAN+rVV10 overbound 14 measured adatoms by a mean 12% of their bonds (0.41 eV), and RPBE erred by 5%. Against nine measured enthalpies of reactions among main-group gases, the bare electronic energies were off by a mean 2% (0.16 eV) in r²SCAN+rVV10, 8% in RPBE, 5% in rev-vdW-DF2 and 2% in HSE06. Against four of tungsten's fluorides, which also lack spin–orbit coupling, r²SCAN+rVV10 overbound by a mean 7% (0.9 eV). Removal energies haven't been checked against measurements, and aren't etch rates. They can jump by several eV between coverages, with how well the hole heals. Of about 1,600 whose remaining atoms another calculation also reached, a fifth were over 10% lower with the rest in its lowest known form. RPBE's removal energies can be far below the others'. In one test each on Si, TiN and HfO₂, relaxing the slabs in RPBE at its own volume raised them by 1, 5 and 19% (up to 0.65 eV), which closed under a fifth of that difference. A second search, twice as hard and from another seed, ended over 0.05 eV a cell above or below the first in 3 of 78 plain overlayers, and in 33 of 76 rebuilt layers. Those 33 differed by a median 3% of the mean reaction energy (0.04 eV), and four by over 10%. On the same structures and one k-point, VASP differed from our DFT code by a mean 0.7% in both 173 reaction energies (0.01 eV) and 100 removal energies (0.03 eV).", "lowest_structure_in_r²SCAN+rVV10": "The added atoms lie on the surface, and break none of its back bonds. Still whole: 0 of the 2 HCl.", "reaction_energies_eV (negative is downhill)": [{"reaction": "HCl(g) → HCl(surface, split or whole)", "mean_from_the_starting_surface": {"r²SCAN+rVV10": -3.35, "RPBE": -2.67, "rev-vdW-DF2": -3.07, "HSE06": -3.13}, "methods_on_its_sign": "they agree", "mean_from_1_to_2_in_the_cell": {"r²SCAN+rVV10": -3.54, "RPBE": -2.84, "rev-vdW-DF2": -3.27, "HSE06": -3.32}}], "the_modified_layer": {"about": "All in r²SCAN+rVV10, as means over each group. For the surface's own atoms, two numbers are the values before and after the modification. Bonds are judged by distance. A back bond joins two of the starting surface's atoms, other than H and terminal groups, and counts as broken once it's 25% longer or another atom has gone into it. ICOHP (more negative for a stronger covalent bond, and not a bond energy) and the bond order ICOBI come from our DFT code's own, still provisional projection, and compare only between bonds of the same elements. Bader's charges are left out where their basins are in doubt. Löwdin's depend on the projection, and show only trends.", "added_atoms": [{"atoms": "2 Cl, bonded to 1 Ga", "height_over_those_Å": 2.08, "Bader_charge_e": -0.64, "Löwdin_charge_e": -0.29, "Cl–Ga": {"length_Å": 2.18, "ICOHP_eV": -6.81, "ICOBI": 0.85}}, {"atoms": "2 H, bonded to 1 N", "height_over_those_Å": 0.97, "Bader_charge_e": 0.41, "Löwdin_charge_e": 0.33, "H–N": {"length_Å": 1.023, "ICOHP_eV": -8.63, "ICOBI": 0.83}}], "lowest_and_highest_added_atom_over_the_starting_top_Å": [0.93, 2.11], "mean_distance_to_the_nearest_like_added_atom_Å": {"H": 5.17, "Cl": 5.17}, "the_surface's_atoms": [{"atoms": "2 Ga, bonded to 1 Cl of the added atoms", "rise_Å": 0.28, "Bader_charge_e": [1.55, 1.68], "change_of_Löwdin_charge_e": -0.08, "back_bonds_an_atom": {"before": 3.0, "kept": 3.0}, "kept_back_bonds": {"to": "N", "length_Å": [1.867, 1.934], "ICOHP_eV": [-6.69, -5.56], "ICOBI": [0.85, 0.653]}}, {"atoms": "2 N, bonded to 1 H of the added atoms", "rise_Å": -0.04, "Bader_charge_e": [-1.59, -1.51], "change_of_Löwdin_charge_e": 0.03, "back_bonds_an_atom": {"before": 3.0, "kept": 3.0}, "kept_back_bonds": {"to": "Ga", "length_Å": [1.858, 1.935], "ICOHP_eV": [-7.05, -5.63], "ICOBI": [0.867, 0.647]}}], "broken_back_bonds_in_the_cell": 0}, "levels_eV": {"about": "The edges are the highest filled and lowest empty levels on the mesh, from the vacuum over the top face. The whole slab's are often states of its untreated back, so the upper half's take only levels with a third or more of their weight above about the starting slab's middle, and can jump by 1 eV or more as a level crosses that share. They are a thin slab's, which may be surface states, and aren't the bulk's ionisation energy or electron affinity.", "edges": {"r²SCAN+rVV10": {"before": {"whole_slab": [-5.87, -3.91], "upper_half": [-5.87, -3.91]}, "after": {"whole_slab": [-6.7, -4.61], "upper_half": [-6.73, -4.61]}}, "HSE06": {"before": {"whole_slab": [-6.27, -3.46], "upper_half": [-6.27, -3.46]}, "after": {"whole_slab": [-7.19, -4.23], "upper_half": [-7.22, -4.23]}}}, "rise_of_the_vacuum_level_over_the_held_atoms'_potential": {"r²SCAN+rVV10": 0.8, "RPBE": 0.83, "rev-vdW-DF2": 0.74, "HSE06": 0.88}}, "other_structures": {"others_that_r²SCAN+rVV10_relaxed_to_within_0.01_to_0.2_eV_a_cell": 0, "some_with_other_sites_or_bonds (which needn't be the next lowest)": [{"r²SCAN+rVV10_energy_above_this_one_eV_a_cell": 1.74, "added_atoms": "2 Cl bonded to 1 Ga; 2 H bonded to 1 N. Broken bonds of the surface's own: 2. New ones: 2."}]}, "structure": {"about": "Relaxed in r²SCAN+rVV10, in Cartesian Å, and without its 48 deepest atoms.", "cell": [[10.845, 0.0, 0.0], [-4.937, 9.095, 0.0], [0.0, 0.0, 29.0]], "added": ["Cl 6.05 5.50 13.24", "Cl 8.52 0.95 13.24", "H 7.14 3.50 12.06", "H 4.67 8.05 12.06"], "others": ["Ga 8.21 1.52 11.16", "Ga 5.74 6.07 11.16", "N 4.50 1.72 11.13", "N -0.78 4.74 11.13", "N 2.03 6.26 11.13", "N 1.69 0.19 11.13", "N 7.29 3.21 11.09", "N 4.82 7.76 11.09", "Ga 5.36 0.14 10.89", "Ga 2.90 4.68 10.89", "Ga -2.39 7.70 10.89", "Ga 0.08 3.16 10.89", "Ga 0.33 6.05 10.35", "Ga 2.80 1.50 10.35", "Ga 5.55 3.02 10.27", "Ga 3.08 7.56 10.27", "Ga -2.43 4.57 10.27", "Ga 0.03 0.02 10.27", "N -0.60 7.76 10.26", "N 1.87 3.21 10.26", "N 7.14 0.20 10.23", "N 7.44 6.25 10.23", "N 9.90 1.70 10.23", "N 4.67 4.75 10.23", "N 3.09 0.96 8.41", "N 0.62 5.51 8.41", "N 5.89 2.49 8.40", "N 8.67 3.99 8.40", "N 6.20 8.54 8.40", "N 3.43 7.03 8.40", "Ga 9.59 2.28 8.37", "Ga 7.12 6.83 8.37", "Ga 6.82 0.78 8.37", "Ga 4.35 5.33 8.37", "Ga -0.92 8.35 8.36", "Ga 1.55 3.80 8.36", "Ga -1.07 5.31 7.51", "Ga 4.19 2.27 7.51", "Ga 1.72 6.82 7.51", "Ga 1.40 0.76 7.51", "Ga 6.98 3.80 7.49", "Ga 4.51 8.34 7.49", "N -2.01 7.02 7.48", "N 0.79 8.54 7.48", "N 0.46 2.47 7.48", "N 3.26 3.99 7.48", "N 6.05 5.51 7.47", "N 8.52 0.96 7.47"]}, "beyond_DFT": {"method": "The RPA is exact exchange and the random-phase approximation's correlation on PBEsol's orbitals, in our DFT code, as single points without spin on the r²SCAN+rVV10 structures, and rSE adds renormalised single excitations. The slabs have one shifted k-point, or 2×2 where that needed a large correction, and 10 Å or more of vacuum, and the response a cutoff of 200 eV, with our DFT code's own corrections for the mesh and that cutoff. A 2×2 mesh moved three such energies by at most 2%, and six with large corrections by 1 to 22% (about 0.02 eV at most). 400 eV moved three on Si(100) by about 1%. These values haven't been checked against measurements.", "k_mesh": "1×1", "reaction": "HCl(g) → HCl(surface, split or whole)", "mean_from_the_starting_surface_eV": {"RPA": -3.15, "RPA+rSE": -3.14}}, "run_times": ["r²SCAN+rVV10 relaxation of the starting surface in our DFT code, with other functionals' single points (96 atoms): 776 s on 16 vCPUs (AMD EPYC).", "r²SCAN+rVV10 relaxations of a gas in our DFT code, with other functionals' single points (2 atoms): 291 s on 8 vCPUs (AMD EPYC).", "relaxations with the treatment undone, on the learned potential PET-MAD-S (1.6): 45 s on 16 vCPUs (Intel Xeon).", "HSE06 single points in our DFT code, from r²SCAN+rVV10's states, 2 runs (96 to 100 atoms): 29 to 42 s each on one H100.", "basin hopping on the learned potentials PET-MAD-XS and PET-MAD-S (1.6), 2 runs (100 atoms): 918 to 1,293 s each on 16 vCPUs (AMD EPYC, Intel Xeon).", "r²SCAN+rVV10 relaxations of a coverage's candidates in our DFT code, with other functionals' single points (100 atoms): 1,360 s on 16 vCPUs (AMD EPYC).", "relaxations with a learned potential, and not DFT, 2 runs (100 atoms): 1 s each on one shared H100.", "a look for atoms to remove, on the learned potential PET-MAD-S (1.6): 2 s on 16 vCPUs (AMD EPYC).", "the RPA on PBEsol's orbitals, in our DFT code, 3 runs (2 to 100 atoms): 12 to 39 s each on one H100."]}